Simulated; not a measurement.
{"formula": "TiPtSi", "space_group": "F-43m", "property": "Raman spectrum", "method": {"name": "harmonic modes at Γ, from force constants, Born charges and Raman tensors by perturbation theory in r²SCAN, with Placzek's formula for a powder's areas at 532 nm and 300 K, off resonance", "program": "The DFT code, with our own scripts for the modes, their symmetries and their areas", "known_error": "In our tests on 40 insulators, half of 110 measured Raman lines were met within 1.4%, and nine in ten within 7%; the line of largest area was the one that is measured strongest in 8 of 10 crystals (whose spectra we took from memory), and no efficiency was set against a measured one."}, "notes": ["Strongest means of largest area. Widths aren't calculated, and a narrow line may stand taller.", "Only a few kinds of bond are examined in naming a mode's motion, so it may also stretch others.", "Polar modes are given at their transverse frequencies, with only the Raman area that is scattered within about 15 cm⁻¹ of those. Their longitudinal and oblique waves scatter at other frequencies, and are left out of the lines, the total and the shares.", "Stability away from Γ wasn't calculated.", "The values leave out spin–orbit coupling.", "The remaining notes are on the crystal's structure and ground state.", "In an intermetallic compound, boride, carbide or silicide of a transition metal, the gap in r²SCAN can be too wide as well as too narrow.", "With spin–orbit coupling a gap in r²SCAN is usually too narrow, so it needn't be nearer the real one than the gap without."], "caution": "Some of these results are doubtful; see the notes after them.", "values": {"lines_allowed_by_symmetry": 2, "strongest_line_cm-1": 294, "strongest_line_percent_of_area": 81, "strongest_line_efficiency_1e-9_per_cm_per_sr": 7200, "total_efficiency_1e-9_per_cm_per_sr": 8900, "lines": [{"frequency_cm-1": 256, "symmetry": "T2", "area_percent_of_strongest": 23, "kinetic_energy_and_motion": "Ti 51%, Pt 28%, Si 21%"}, {"frequency_cm-1": 294, "symmetry": "T2", "area_percent_of_strongest": 100, "kinetic_energy_and_motion": "Si 69%, Ti 31%; stretches Pt–Si"}], "optical_modes_by_where_symmetry_allows_them": {"Raman and infrared": "2T2"}, "mean_electronic_permittivity": 16.27}, "structure": {"cell": {"a": 5.868}, "sites": [["Ti", "4a", 0, 0, 0], ["Pt", "4c", 0.25, 0.25, 0.25], ["Si", "4b", 0.5, 0.5, 0.5]], "relaxed_in": "r²SCAN", "starting_structure": "a calculated one from the Alexandria database"}, "ground_state": {"method": "r²SCAN", "program": "dft", "energy_above_hull_meV_per_atom": 12, "magnetic_order": "none"}, "notes_on_the_results": {"notes": ["With a least direct gap of only 2.06 eV in r²SCAN, the Raman strengths are rough, and in our test a gap of 1.2 eV gave ZnO the wrong strongest line. They grow fast as a gap narrows, so any error in the gap shows in them, and a laser of 2.33 eV that is near the real gap, or above it, gives other strengths, by resonance.", "The remaining notes are on the crystal's structure and ground state.", "The crystal lies 12 meV per atom above another structure of this formula, one from the Materials Project in space group Pnma."]}, "run_times": {"this_property": ["r²SCAN DFPT Γ-point phonons, permittivity and Born charges with their ground state (3 atoms, 7×7×7 k-mesh, further k-points of its own for the field's response): 24 s on 4 vCPUs (Intel Xeon).", "r²SCAN DFPT Raman tensors and χ⁽²⁾ with their ground state (3 atoms, 6×6×6 k-mesh, 8×8×8 k-mesh for the density and further k-points of its own for the field's response): 19 s on 16 vCPUs (Intel Xeon).", "Together these used 6.7 vCPU-minutes."]}}